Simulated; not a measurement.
{"formula": "NaLiGe2F6", "space_group": "C2/c", "property": "spin–orbit splittings at the band edges", "method": {"name": "r²SCAN with spin–orbit coupling", "program": "dft", "known_error": "In our tests on 11 semiconductors with no atom heavier than tellurium, r²SCAN's split-off energies were typically 5% under the measured ones (in Carrier and Wei, arXiv:cond-mat/0403409), while its gaps are usually too narrow, and its spin splittings have had only one test against measurement (Sakano et al., arXiv:1205.3005)."}, "notes": ["The bands, and so the gap, were made self-consistent with spin–orbit coupling, with no atom moved.", "The crystal has an inversion, which with time reversal keeps every level twofold, so no band's spins are split.", "Coordinates of k are in the reciprocal axes of the conventional cell.", "The remaining notes are on the crystal's structure and ground state.", "The gap of a halide in r²SCAN is typically 25 to 35% too narrow, by our tests."], "structure": {"cell": {"a": 9.868, "b": 10.152, "c": 7.144, "beta": 118.2}, "sites": [["Na", "4e", 0, 0.054, 0.25], ["Li", "4e", 0, 0.7499, 0.25], ["Ge", "8f", 0.1802, 0.3718, 0.2575], ["F", "8f", 0.1034, 0.1229, 0.6582], ["F", "8f", 0.1319, 0.3489, 0.9781], ["F", "8f", 0.1859, 0.1913, 0.2931]], "relaxed_in": "r²SCAN", "starting_structure": "a calculated one from the Alexandria database"}, "values": {"r²SCAN_gap_without_the_coupling_eV": 4.31, "r²SCAN_gap_with_the_coupling_eV": 4.31, "valence_top_at": "near k = (0, 0.33, 0)", "conduction_bottom_at": "zone-boundary point k = (0, 1, 0)", "valence_spin_splitting_meV": 0, "valence_spin_splitting_coefficient_α_eV_Å": 0, "conduction_spin_splitting_meV": 0, "conduction_spin_splitting_coefficient_α_eV_Å": 0}, "ground_state": {"method": "r²SCAN", "program": "dft", "energy_above_hull_meV_per_atom": 102, "magnetic_order": "none"}, "notes_on_the_results": {"notes": ["Without the coupling, neither edge is a threefold level that lies clear of the other bands, so no split-off energy is given."]}, "run_times": {"this_property": ["r²SCAN+SOC single point with band energies (20 atoms, 36 k-points, with a search for the band edges over many further k-points): 19 s on 16 vCPUs (Intel Xeon)."]}}